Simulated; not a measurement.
{"formula": "MnWO4", "space_group": "P2/c", "property": "relaxed structure and ground state", "method": {"name": "PBE+D3", "program": "dft", "in_general": "The crystal is relaxed with density functional theory in a plane-wave PAW code, using PBE+D3, with spin. That is PBE, a GGA functional, with the D3(BJ) correction for dispersion forces. DFT starts from a learned potential's guess (PET-MAD or PET-OMat) where that lies near the starting structure, and from the starting structure too where the guess goes far. A few collinear magnetic orders are tried wherever a moment survives, and the relaxation keeps the starting symmetry unless such an order lowers it. All this is at 0 K, for perfectly ordered crystals, without zero-point energy, spin–orbit coupling or a Hubbard U."}, "caution": "Some of these results are doubtful; see the notes after them.", "structure": {"cell": {"a": 4.744, "b": 5.749, "c": 4.993, "beta": 91.05}, "sites": [["Mn", "2e", 0, 0.1773, 0.25], ["W", "2f", 0.5, 0.6786, 0.25], ["O", "4g", 0.2434, 0.1245, 0.5997], ["O", "4g", 0.2835, 0.3939, 0.0615]], "relaxed_in": "PBE+D3", "starting_structure": "a measured one from the Crystallography Open Database", "before_relaxation": {"space_group": "P2/c", "cell": {"a": 4.828, "b": 5.761, "c": 4.997, "beta": 91.14}, "sites": [["Mn", "2e", 0, 0.1849, 0.25], ["W", "2f", 0.5, 0.68, 0.25], ["O", "4g", 0.25, 0.125, 0.608], ["O", "4g", 0.289, 0.398, 0.059]]}}, "values": {"volume_Å3_per_atom": 11.35, "density_g_per_cm3": 7.39, "formation_energy_eV_per_atom": -2.01, "band_gap_eV": 1.25, "least_direct_gap_eV": 1.37, "magnetic_order": "antiferromagnetic", "net_spin_moment_μB_per_formula_unit": 0.0, "largest_atomic_spin_moment_μB": 3.91}, "measured": ["Measured at an unlisted temperature: a = 4.828 Å, b = 5.761 Å, c = 4.997 Å and β = 91.14° (Zeitschrift für Kristallographie 207, 193, 1993; COD 9013908). The relaxed volume is 2.0% smaller. In the measured cell, the relaxed fractional coordinates put every atom within 0.06 Å of its measured place."], "notes_on_the_results": {"notes": ["Relaxed MnWO₄: space group P2/c, 12 atoms in the primitive cell, 11.35 Å³ per atom, 7.39 g/cm³", "Neighbours: Mn has 6 O (2 at 2.07, 2 at 2.10 and 2 at 2.22 Å) [MnO₆ octahedron, angles 77 to 106°]. W has 6 O (2 at 1.81, 2 at 1.92 and 2 at 2.14 Å) [WO₆ octahedron, uneven bonds, angles 75 to 103°]. O1 has 1 W at 1.81 Å and 2 Mn at 2.10 and 2.22 Å. O2 has 2 W at 1.92 and 2.14 Å and 1 Mn at 2.07 Å. The shortest Mn–Mn distance is 3.22 Å, W–W 3.23 Å and Mn–W 3.51 Å.", "Formation energy: −2.010 eV per atom, from antiferromagnetic γ-Mn (space group I4/mmm, not its usual form), bcc W (space group Im-3m) and O₂ molecules.", "D3's coefficients for Mn aren't steady in this crystal. As its lengths go from 85% to 102%, their change moves D3's energy by 65 meV per atom, by the program s-dftd3. In our tests of HSE06+D3, crystals in which it moved by over 8 meV per atom typically came out 2% larger in volume than in r²SCAN+rVV10, and others 3% smaller. So this cell and its energy may be false.", "Magnetism: antiferromagnetic, with no net moment. Spins are parallel out to 4.47 Å, and opposed in all of the Mn–Mn pairs at 4.74 Å and in none at 4.99 Å. The spins form alternating (100) layers, 4.7 Å apart. The moments within atomic spheres, whose radii are about 0.4 of each atom's shortest bond and so grow with it, are Mn ±3.91 μB.", "This is the lowest state found from 14 collinear starts. On the structure relaxed from parallel spins, rougher runs with fewer k-points give the states these energies in meV per Mn, by the share of Mn–Mn pairs that are opposed: this order (none at 3.24 Å and all at 4.77 Å), −44; all at 3.24 Å and all at 4.77 Å, −39; half at 3.24 Å and none at 4.77 Å, −39; all at 3.24 Å and none at 4.77 Å, −39; parallel, 0. With each relaxed and with the full k-points, this state lies 46 meV per Mn below parallel spins. The list leaves out further states, from −39 up.", "Band gap (PBE+D3): 1.25 eV, indirect. The least direct gap is 1.37 eV. That is in the zone of the magnetic cell, which is twice as large as the crystal's primitive cell and folds its bands."], "on_the_method": {"caveats": ["D3's coefficients for Mn aren't steady in this crystal. As its lengths go from 85% to 102%, their change moves D3's energy by 65 meV per atom, by the program s-dftd3. In our tests of HSE06+D3, crystals in which it moved by over 8 meV per atom typically came out 2% larger in volume than in r²SCAN+rVV10, and others 3% smaller. So this cell and its energy may be false.", "D3's coefficients change steeply with this crystal's size, which may have given it a false cell, energy, modulus or magnetic order."]}}, "run_times": {"this_calculation": ["PBE+D3 single point, 16 runs (spin-polarised): from 6 s (12 atoms, 90 k-points, light settings) to 40 s (12 atoms, 288 k-points) on 4 vCPUs, summing to 4.6 min.", "PBE+D3 single point, 7 runs (spin-polarised): from 5 s (24 atoms, 48 k-points, light settings) to 21 s (24 atoms, 144 k-points) on 16 vCPUs, summing to 89 s.", "PBE+D3 relaxation, 2 runs (spin-polarised): 28 s (24 atoms, 36 k-points, 8 steps) and 30 s (12 atoms, 150 k-points, 9 steps) on 16 vCPUs (Intel Xeon).", "PBE+D3 single point with band energies, 3 runs (24 atoms, 144 k-points, spin-polarised): from 32 s (bands at 70 k-points) to 34 s (bands at 20 k-points) on 16 vCPUs (Intel Xeon), summing to 1.7 min.", "s-dftd3, D3 dispersion energies at several volumes (12 atoms): 1 s on 4 vCPUs (AMD EPYC).", "Together these used 84 vCPU-minutes."]}}